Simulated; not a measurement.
{"formula": "Ge3As4", "space_group": "P-43m", "property": "refractive index and optical absorption", "method": {"name": "r²SCAN by independent particles, moved to HSE06's gap, without excitons, local fields, phonons or spin–orbit coupling", "program": "dft", "known_error": "In our tests on 54 crystals with direct gaps over 1.2 eV, it missed the refractive index measured below the gap by 3% on average, while Abbe numbers were about a quarter too high, and absorption near the edge was often only half the measured."}, "caution": "Some of these results are doubtful; see the notes after them.", "structure": {"cell": {"a": 5.463}, "sites": [["Ge", "3c", 0, 0.5, 0.5], ["As", "4e", 0.2207, 0.2207, 0.2207]], "relaxed_in": "r²SCAN", "starting_structure": "a calculated one from the Materials Project"}, "values": {"refractive_index_at_long_wavelengths": 4.01, "electronic_permittivity": 16.1, "refractive_index_at_589_nm": 4.77, "abbe_number": null, "onset_of_direct_absorption_at_1_per_μm_eV": 1.1, "onset_above_band_gap_eV": 0.46, "onset_of_direct_absorption_at_10_per_μm_eV": 1.66, "direct_absorption_at_589_nm_per_μm": 37, "efficiency_of_an_ideal_solar_cell_0.5_μm_thick_by_direct_absorption_percent": 15.9}, "ground_state": {"method": "r²SCAN", "program": "dft", "energy_above_hull_meV_per_atom": 56, "magnetic_order": "none"}, "notes_on_the_results": {"notes": ["Every transition is moved up by 0.24 eV, which makes the least direct gap 0.72 eV, as in HSE06. The band gap in HSE06 is 0.64 eV, and without phonons nothing is absorbed between the two.", "The transition across r²SCAN's least direct gap, at Γ, is weak: its Kane energy 2|p|²/m is 0.01 eV, as a mean over polarisations. Several states lie at each end, and the Kane energy is summed over those at one end. The first transition at that point whose mean Kane energy is 1 eV or more lies 0.58 eV higher.", "Direct absorption that is under 1 per μm, but can still matter in a thick piece, begins at the least direct gap of 0.72 eV.", "Up to 8 eV, the mean ε₂, smoothed, has a peak of 22 at 3.9 eV.", "Light of 589 nm lies above the direct gap, so the index there is the real part of a complex one, which we haven't tested and which can change fast with the wavelength. The index doesn't rise from 656 nm to 486, where it is 4.91 and 4.34, so it has no Abbe number.", "Sunlight (AM1.5G) offers 61.1 mA/cm² above the band gap of 0.64 eV, of which a film 500 nm thick on a mirror, with no reflection at its front, absorbs 47.7 by direct transitions. With only the radiative loss of a perfect absorber with that gap, a film's efficiency would be 15.9%.", "The onsets share the error of HSE06's gap. In our tests on 27 semiconductors to which it gave under 1 eV, HSE06 missed the measured gap by 0.2 eV on average.", "The remaining notes are on the crystal's structure and ground state.", "In r²SCAN, a gap as narrow as this crystal's is often half the real one, or less."]}, "run_times": {"this_property": ["HSE06 single point with band energies (7 atoms, 5×5×5 k-mesh, bands at 3 k-points): 47 s on 16 vCPUs (AMD EPYC).", "r²SCAN single point with independent-particle optics, 2 runs (7 atoms, 256 k-points): 10 s (1 k-point for the optics, 10 empty bands) and 86 s (31 empty bands) on 4 vCPUs (AMD EPYC).", "Together these used 19 vCPU-minutes."]}}